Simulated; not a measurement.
{"formula": "NiRh2Ir3", "space_group": "C2/c", "property": "Mössbauer parameters", "of": {"nucleus": "193Ir"}, "method": {"name": "r²SCAN", "program": "dft", "known_error": "These runs use the DFT code's usual PAW data, as the ground state did."}, "notes": ["The hyperfine field rests on the calculated magnetic order, leaves out its orbital and dipolar parts, which can be as large, and isn't given as a value. It has hardly been tested at this nucleus, and may be several times off.", "Spin–orbit coupling is left out, which can move the gradients at and beside Ir. In our tests it moved some heavy elements' by next to nothing, and Bi's in Bi₂Se₃ by over half.", "The gradients are those of the magnetic state, whose order, uneven filling of the orbitals or slight distortion can give a site a gradient or an asymmetry that the structure's symmetry forbids.", "The remaining notes are on the crystal's structure and ground state.", "r²SCAN can give a metal moments that are too large, or that the real one lacks, and can choose the wrong order."], "caution": "The crystal's structure or ground state is in some doubt; see the notes after the results.", "structure": {"cell": {"a": 13.111, "b": 5.349, "c": 4.641, "beta": 90.07}, "sites": [["Ni", "4e", 0, 0.1206, 0.25], ["Rh", "8f", 0.1648, 0.1243, 0.9174], ["Ir", "4e", 0, 0.6201, 0.25], ["Ir", "8f", 0.1652, 0.374, 0.4189]], "relaxed_in": "r²SCAN", "starting_structure": "a calculated one from the Alexandria database"}, "values": {"sites": {"Ir1": {"isomer_shift_mm_per_s": 0.47, "quadrupole_splitting_mm_per_s": 0.74, "Vzz_1e21_V_per_m2": 4.55, "asymmetry": 0.57, "Vzz_axis": "along c", "contact_hyperfine_field_T": null}, "Ir2": {"isomer_shift_mm_per_s": 0.54, "quadrupole_splitting_mm_per_s": -0.38, "Vzz_1e21_V_per_m2": -2.38, "asymmetry": 0.47, "Vzz_axis": "at 26° to its shortest bond (to Ir)", "contact_hyperfine_field_T": null}}, "mean_isomer_shift_mm_per_s": 0.52}, "ground_state": {"method": "r²SCAN", "program": "dft", "energy_above_hull_meV_per_atom": 38, "magnetic_order": "ferromagnetic", "kind_of_order_is_decided_in_this_method": false}, "notes_on_the_results": {"notes": ["The parameters are for atoms at rest. Velocities are for the γ ray of 73 keV. The splitting has the sign of eQVzz, for the ground level's tabulated quadrupole moment Q of +751 mb (Stone, IAEA, INDC(NDS)-0833, 2021). A site's number counts its element's sites in the structure's order.", "At Ir1 the calculation gives a contact hyperfine field of −19.5 T, counted as positive along the crystal's net spin moment.", "At Ir2 the calculation gives a contact hyperfine field of −10.1 T, counted as positive along the crystal's net spin moment.", "By Löwdin's projections in the DFT code, Ir1's d orbitals hold 7.86 electrons, and dxy + dx²−y² − (dxz + dyz)/2 − dz² is +0.05, with z along the axis of Vzz; Ir2's d orbitals hold 7.86 electrons, and dxy + dx²−y² − (dxz + dyz)/2 − dz² is +0.01, with z along the axis of Vzz. These counts move charge from anions to cations, so they compare only between sites with like neighbours, and to about 0.03 electron. A positive imbalance makes Vzz more positive, but uneven p orbitals, which aren't counted, often outweigh it.", "The isomer shift is against Ir metal, from the density at the nucleus by a straight line that is fitted to the measured shifts of 7 sites. So few sites make the known error itself unsure, and five of them are complex ions, which we calculated in salts of our own choice.", "The remaining notes are on the crystal's structure and ground state.", "The magnetic order is undecided, since the lowest states are too close to rank with confidence."]}, "run_times": {"this_property": ["r²SCAN single point with electric field gradients (12 atoms, 1,188 k-points, spin-polarised): 3.7 min on 16 vCPUs (Intel Xeon).", "r²SCAN single point with electric field gradients on a coarser k-mesh as a check (12 atoms, 540 k-points, spin-polarised): 59 s on 16 vCPUs (Intel Xeon).", "r²SCAN single point (12 atoms, 720 k-points, spin-polarised): 2.6 min on 16 vCPUs (Intel Xeon).", "Together these used 1.9 vCPU-hours."]}}